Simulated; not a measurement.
{"formula": "PdN2", "space_group": "Pa-3", "property": "lattice thermal conductivity", "of": {"temperature_K": 600}, "method": {"name": "the phonons' Boltzmann equation with three-phonon, four-phonon and isotope scattering but none by electrons, and wave-like tunnelling between branches, on forces from r²SCAN", "program": "The DFT code, phono3py 4.13 and FourPhonon 1.3, with our own scripts for the force constants", "known_error": "In our test of r²SCAN near 300 K on 7 crystals with such strongly damped phonons, it was typically a factor of 1.4 from the measured value, and mostly too low. None of those was a metal or a magnet, or held hydrogen."}, "notes": ["The conductivity is a mean over directions, for the perfect lattice as it is at 0 K, whether or not that survives to this temperature.", "The force constants were fitted to the forces in 62 randomly displaced supercells, without the long-range forces of Born charges, which need a gap.", "In r²SCAN the crystal has no gap, or one of under 0.1 eV. Heat that electrons carry, which is most of a good metal's, is left out, and so is their scattering of phonons. In our test, InAs, InSb and black phosphorus, whose calculated gaps are under 0.1 eV, came within 13% of their measured conductivities. Cu, TiC and θ-TaN came within 15% of the lattice's part in published calculations that have that scattering, but W was 4 times as high. Al was about 2 to 3.5 times as high as published even without it. TiN, HfN, TaC and NbC, which were checked for their high values, were 4 to 9 times as high as published lattice parts.", "The strongest bonds set the cubic forces' share, which says little of a loosely held atom.", "The carriers' medians are weighted by the heat that each mode carries, and that of the free path needn't be the product of the other two. These medians follow whichever modes still carry the heat, so more scattering can raise them.", "Branches are counted from the lowest at each wavevector.", "The phonons' mesh has 729 wavevectors, and a listed mode's share of the heat is that of all its equivalent wavevectors together. The modes nearest Γ also stand for the longer waves that the mesh misses, so their shares, and those of the lowest frequencies, depend on the mesh. The four-phonon rates are sampled at random, so the lifetime and share of a mode that is scattered mostly that way can be far off.", "Tunnelling between branches is in the conductivity, and is left out of the shares of the heat and of the medians.", "The grains' walls are taken to scatter every phonon.", "The heat capacity and the diffusivity too are the vibrations' alone.", "The supercells' electrons are smeared by 0.2 eV, which weakens any anomaly that comes from the Fermi surface.", "Wavevectors q are in the reciprocal axes of the conventional cell."], "caution": "Some of these results are doubtful; see the notes after them.", "values": {"conductivity_W_per_m_K": 6.5, "isotopically_pure_conductivity_W_per_m_K": 6.6, "conductivity_in_100_nm_grains_W_per_m_K": 5.2, "frequency_below_which_heat_is_carried_in_100_nm_grains_cm-1": {"50%": 96, "90%": 144}, "percent_of_heat_by_the_lowest_three_branches_in_100_nm_grains": 68, "lattice_thermal_diffusivity_mm2_per_s": 1.9, "isochoric_heat_capacity_MJ_per_m3_K": 3.48, "heat_carriers": {"median_free_path_nm": 14, "median_speed_km_per_s": 2.5, "median_lifetime_ps": 4.8, "percent_of_heat_capacity_that_carries_half_the_heat": 2.8}, "frequency_below_which_heat_is_carried_cm-1": {"50%": 90, "90%": 135}, "percent_of_heat_by_frequency_cm-1": {"0 to 50": 21, "50 to 100": 41, "100 to 150": 31, "150 to 200": 2, "200 to 250": 0, "250 to 300": 2, "over 300": 4}, "percent_of_heat_by_branch": {"1": 34, "2": 19, "3": 20, "4": 8, "5": 7, "6": 1, "7 to 36": 11}, "modes_that_carry_the_most_heat": [{"branch": 2, "at": "q = (1/9, 0, 0)", "equivalent_wavevectors": 6, "frequency_cm-1": 18, "speed_km_per_s": 2.4, "lifetime_ps": 89, "percent_of_heat": 4.2}, {"branch": 1, "at": "q = (1/9, 1/9, 0)", "equivalent_wavevectors": 12, "frequency_cm-1": 24, "speed_km_per_s": 2.4, "lifetime_ps": 45, "percent_of_heat": 3.5}, {"branch": 1, "at": "q = (1/9, 0, 0)", "equivalent_wavevectors": 6, "frequency_cm-1": 16, "speed_km_per_s": 2.3, "lifetime_ps": 78, "percent_of_heat": 3.2}, {"branch": 3, "at": "q = (1/9, 1/9, 1/9)", "equivalent_wavevectors": 8, "frequency_cm-1": 59, "speed_km_per_s": 4.4, "lifetime_ps": 12, "percent_of_heat": 2.1}, {"branch": 3, "at": "q = (2/9, 2/9, 1/9)", "equivalent_wavevectors": 24, "frequency_cm-1": 100, "speed_km_per_s": 4.0, "lifetime_ps": 5.6, "percent_of_heat": 1.9}, {"branch": 3, "at": "q = (1/9, 1/9, 0)", "equivalent_wavevectors": 12, "frequency_cm-1": 50, "speed_km_per_s": 4.7, "lifetime_ps": 5.2, "percent_of_heat": 1.7}, {"branch": 3, "at": "q = (2/9, 1/9, 1/9)", "equivalent_wavevectors": 24, "frequency_cm-1": 85, "speed_km_per_s": 4.5, "lifetime_ps": 3.6, "percent_of_heat": 1.7}, {"branch": 1, "at": "q = (2/9, 1/9, 0)", "equivalent_wavevectors": 12, "frequency_cm-1": 38, "speed_km_per_s": 2.5, "lifetime_ps": 20, "percent_of_heat": 1.4}], "heat_capacity_weighted_anharmonic_linewidth_percent_of_frequency": 4.2, "that_linewidth_without_four_phonon_scattering_percent": 2.7, "cubic_forces_at_classical_thermal_displacements_percent_of_harmonic": 28, "four_phonon_percent_of_heat_carrying_phonons_scattering": 20, "tunnelling_percent_of_conductivity": 6}, "structure": {"cell": {"a": 5.03}, "sites": [["Pd", "4a", 0, 0, 0], ["N", "8c", 0.4304, 0.4304, 0.4304]], "relaxed_in": "r²SCAN", "starting_structure": "a calculated one from the Materials Cloud three-dimensional crystals database, as copied in the data set Massive Atomic Diversity"}, "ground_state": {"method": "r²SCAN", "program": "dft", "energy_above_hull_meV_per_atom": 433, "magnetic_order": "none"}, "notes_on_the_results": {"notes": ["The conductivity would be 4% lower in the relaxation-time approximation.", "Our own correction for the longest sound waves, which phono3py's mesh samples poorly, gives 6% of the conductivity.", "Tunnelling isn't calculated again for the mean values with one isotope of each element and in grains, but is held at 0.40 W/(m K).", "No value is given without four-phonon scattering, since it came out over three times as high or unphysical, as can happen where a mode has almost no three-phonon decay on the mesh.", "By the fitted force constants, the lowest optical mode at Γ is 118 cm⁻¹, with 89% of its kinetic energy on Pd and 11% on N; and the lowest mode of the waves that double the cell, at X, is 80 cm⁻¹, moving the atoms mostly across the wavevector, with 84% of its kinetic energy on Pd and 16% on N.", "At 600 K its phonons are strongly damped. Heat then also shifts their frequencies, which is left out, and can change the value by a third or more.", "A separate calculation of its harmonic spectrum, by frozen waves, found no imaginary mode at its own wavevectors.", "The remaining notes are on the crystal's structure and ground state.", "Another structure of this formula, one from the Materials Project in space group Immm, lies 69 meV per atom below the crystal.", "The ground state's bands, in r²SCAN, touch or overlap only slightly, and that functional can close a real gap."]}, "run_times": {"this_property": ["Drawing of randomly displaced supercells: 1 s on 4 vCPUs (Intel Xeon).", "r²SCAN single point, 66 runs: from 15 s (36 atoms, 48 k-points) to 57 s (60 atoms, 60 k-points) on 16 vCPUs (AMD EPYC), summing to 31 min.", "phono3py and FourPhonon, phonon Boltzmann transport with three-phonon scattering and randomly sampled four-phonon processes, after a fit of force constants to given forces (12 atoms, 729 three-phonon q-points): 79 s on 16 vCPUs (AMD EPYC).", "Together these used 8.6 vCPU-hours."]}}